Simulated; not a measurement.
{"formula": "Sc3Zn2Ga", "space_group": "P4/mmm", "property": "relaxed structure and formation energy", "method": {"name": "r²SCAN", "program": "dft", "known_error": "On alloys and other crystals with few anions or none in our tests, it missed measured formation enthalpies by 0.05 eV per atom and volumes by 1.5% on average. Its competing phases and elements may have used any of our builds. Put on one zero, their energies agreed within 0.13 meV per atom in nine of ten, but about one magnetic run in fifty ended in another state."}, "notes": ["A learned potential took the relaxation's first steps, and DFT finished it. No distortion of lower symmetry was looked for, except any that an order of spins or orbitals brings, so the crystal may be unstable against one.", "The hull is built from a list of measured and predicted phases of these elements, in the same method. Most of those were relaxed by a learned potential and then loosely by DFT, which in a few left the potential's cell as it was.", "In our tests the cohesive energies of 22 transition metals missed by 0.4 eV per atom on average, and a compound carries its elements' errors in proportion.", "The states at the Fermi level are averaged over about 0.1 eV.", "A label such as Sc1 counts that element's sites, in the structure's order.", "The formation energy is relative to hcp Sc (ferromagnetic in r²SCAN, unlike the real metal; the moments lower that metal by about 40 meV per Sc atom), hcp Zn and α-Ga."], "caution": "Some of these results are doubtful; see the notes after them.", "values": {"formation_energy_eV_per_atom": -0.496, "energy_above_hull_meV_per_atom": 13, "cohesive_energy_eV_per_atom": 3.47, "band_gap_eV": 0.0, "states_at_fermi_level_per_eV_per_atom": 0.73, "unenhanced_sommerfeld_coefficient_mJ_per_K2_per_mol_of_atoms": 1.72, "density_g_per_cm3": 5.02, "volume_Å3_per_atom": 18.5, "magnetic_order": "none", "dimensions_of_bonding": 3, "is_polar": false, "nearest_neighbours_Å": {"Sc–Zn": 2.87, "Sc–Ga": 2.9}, "neighbours": {"Sc1": "8 Zn at 2.87 Å and 6 Sc (2 at 3.32 and 4 at 3.33 Å)", "Sc2": "4 Zn at 2.90 Å, 4 Ga at 2.90 Å and 6 Sc (1 at 3.32, 4 at 3.33 and 1 at 3.37 Å)", "Zn": "8 Sc (4 at 2.87 and 4 at 2.90 Å) and 5 Zn (1 at 3.26 and 4 at 3.33 Å)", "Ga": "8 Sc at 2.90 Å and 4 Ga at 3.33 Å"}, "shortest_distances_of_other_pairs_Å": {"Zn–Ga": 3.37}, "lowest_mixture_of_other_formulas": [{"formula": "Sc4Zn3Ga", "space_group": "R-3m", "share_of_atoms": 0.833, "formation_energy_eV_per_atom": -0.484, "structure_is_from": "Alexandria"}, {"formula": "Sc3Ga2", "space_group": "I4/mcm", "share_of_atoms": 0.104, "formation_energy_eV_per_atom": -0.643, "structure_is_from": "the Materials Project"}, {"formula": "ScZnGa", "space_group": "P6_3mc", "share_of_atoms": 0.062, "formation_energy_eV_per_atom": -0.617, "structure_is_from": "our own calculations"}], "energy_above_that_mixture_meV_per_atom": 13}, "structure": {"cell": {"a": 3.33, "c": 10.011}, "sites": [["Sc", "1a", 0, 0, 0], ["Sc", "2g", 0, 0, 0.3315], ["Zn", "2h", 0.5, 0.5, 0.1631], ["Ga", "1d", 0.5, 0.5, 0.5]], "relaxed_in": "r²SCAN", "before_relaxation": {"source": "a calculated one from the Alexandria database", "space_group": "P4/mmm", "cell": {"a": 3.358, "c": 10.006}, "sites": [["Sc", "1a", 0, 0, 0], ["Sc", "2g", 0, 0, 0.3315], ["Zn", "2h", 0.5, 0.5, 0.1635], ["Ga", "1d", 0.5, 0.5, 0.5]]}}, "notes_on_the_results": {"notes": ["Another structure of this formula, one from Alexandria in space group P-3m1, lies 13 meV per atom below the crystal. That structure has a formation energy of −0.509 eV per atom and 18.5 Å³ per atom, and is listed with 6 atoms in its primitive cell. On its own mesh of k-points, that structure's gap is zero in r²SCAN.", "No lower state came from starting with parallel or opposed spins."]}, "run_times": {"relaxation_and_ground_state": ["The learned potential PET-MAD, first guess at the structure, which DFT may not use (6 atoms): 15 s on 4 vCPUs (AMD EPYC).", "r²SCAN single point, 13 runs: from 6 s (6 atoms, 100 k-points, spin-polarised) to 25 s (6 atoms, 392 k-points, spin-polarised, light settings) on 4 vCPUs, summing to 2.8 min.", "r²SCAN relaxation (6 atoms, 324 k-points, 5 steps): 15 s on 4 vCPUs (AMD EPYC).", "r²SCAN single point with band energies (6 atoms, 392 k-points, bands at 196 k-points): 16 s on 4 vCPUs (AMD EPYC).", "Together these used 14 vCPU-minutes."]}}